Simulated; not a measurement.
{"step": "RuF3* → RuF2* + F*", "face": "Ru(0001)", "about": "Part of a network of reactions for the thermal atomic layer deposition of Ru on itself. The slab was cut from the crystal at rev-vdW-DF2's lattice (a = 2.711, c = 4.276 Å), and is 6.4 Å thick, with its lowest 50% of atoms held. In rev-vdW-DF2's tests of this slab with Cl, CO and an adatom, a finer k-mesh than the energies' moved an energy of adsorption by up to 0.01 eV (0.5%), a wider cell (where the site was the same) by 0.01 eV (0.6%), and more held layers by 0.07 eV (3.3%), where the percentages are of those energies' mean size.", "method": "Plane-wave PAW DFT in our DFT code. rev-vdW-DF2 made the structures and vibrations, from starts that learned potentials proposed, and r²SCAN+rVV10, optB88-vdW and RPBE are single points on those structures. optB88-vdW is close kin to rev-vdW-DF2, so their agreement shows little, and RPBE has no dispersion, so it binds large fragments too weakly. A star marks what is adsorbed. Each fragment is alone in its cell on a clean face, where a film that grows is crowded and rough. Energies are electronic, with no zero-point energy unless they say so. The slab is Ru64, with its lowest 32 atoms held, in a cell of 1.02 nm² by 22.5 Å, with a dipole correction. Its k-mesh is 2×2 shifted for structures and 3×3 shifted for energies, which are extrapolated from a Gaussian smearing of 0.2 eV. Each energy had a search for lower electronic states. rev-vdW-DF2's also tested for a magnet, and the other methods have spin only where it found one. Wavenumbers are with the slab held still, so by the reduced mass the stretch of a bond to one of its atoms is too low, by up to about half where that atom is much the lighter. Reactants and products are each at their lowest found, and apart, from runs that aren't among those timed here. Atoms count as bonded within 1.22 times the sum of their covalent radii plus 0.1 Å, and hollows of different stacking aren't told apart.", "search": "The learned potential PET-MAD began 18 scans and 40 guesses with the bonds half made, and refined the lowest, which it also tried at 24 other places. Another learned potential climbed from 32 copies of the lowest tops. DFT tried 4 of the lowest paths, and a lower one may exist. Moves between sites and conformers are taken to be faster than the step. One calculator jumped between all these structures, which is the likely cause of any warning on its trajectory's energy.", "known_errors": ["Against 15 barriers of small molecules on Ru, Rh, Ir and NiAl, derived from measurements (three are those of functionals that match molecular beams, one of them RPBE), the mean absolute error was 0.41 eV (46% of the mean size) in rev-vdW-DF2, 0.50 (55%) in r²SCAN+rVV10, 0.35 (39%) in optB88-vdW and 0.16 (18%) in RPBE. On average rev-vdW-DF2 put the 7 from the gas 0.56 eV (77%) too low, the 5 splittings on the surface 0.29 eV (31%) too low and the 3 recombinations 0.28 eV (22%) too high. In rev-vdW-DF2, 29 differences between them of over 0.2 eV (0.87 on average) were 58% off, and 86% had the right sign. So rev-vdW-DF2 missed our pass mark (0.2 eV and 25%, with differences under 50% off and 85% right in sign). RPBE met it. Trends between faces are barely tested. No measured case had a halogen, a precursor or a large ligand, or was on Mo or a silicide.", "In all 26 whole reactions that were checked against tabulated enthalpies (of metal halides, carbonyls and RuO₄), all four methods put the way from the gaseous precursor to the film too far uphill, by a mean 1.6 to 1.9 eV a molecule (47% to 57% of the mean size). Their spread doesn't show this error, and how it's shared among the steps is unknown.", "A random 162 steps were searched again on PET-MAD alone, about three times as hard and from another seed. In rev-vdW-DF2 its top was over 0.1 eV lower (about 14% of a typical barrier) in 24, and that much higher in 11. Only 10 of the lower ones were converged saddles that lead to the products, and those were at most 0.5 eV lower.", "As a test of the program alone, VASP made r²SCAN+rVV10 single points on the same structures for 1099 steps of smaller fragments without spin. Its barriers differed from our DFT code's by a mean 0.004 eV (0.6% of their mean size), and by at most 0.03."], "outcome": "The top is a saddle that was converged on DFT's forces, with a negative curvature along its mode. DFT relaxations from its two sides gave the structures before and after it. Those could stop at 0.05 eV/Å, so either may be a shelf and no true minimum.", "top_above_the_reactants_eV": {"rev-vdW-DF2": 0.43, "r²SCAN+rVV10": 0.49, "optB88-vdW": 0.44, "RPBE": 0.34, "range": "0.15 eV, 35% of their mean size (0.06 eV without RPBE)"}, "reaction_energy_eV": {"rev-vdW-DF2": 0.01, "r²SCAN+rVV10": 0.03, "optB88-vdW": 0.03, "RPBE": -0.04, "range": "0.07 eV, of values near zero (0.02 eV without RPBE)", "signs": "too near zero to tell"}, "rates": {"about": "By transition-state theory, at kT/h over the highest in free energy of the top and the two sides, with no tunnelling, diffusion or count of equivalent paths. Where two fragments meet, a constant is per site, and is to be multiplied by both coverages. The adsorbate's atoms vibrate harmonically on a rigid slab, with imaginary modes and those under 50 cm⁻¹ raised to that, which understates the entropy of what is loosely bound.", "°C": [200, 300, 400], "forward": {"rev-vdW-DF2_zero_point_change_to_the_top_eV": -0.03, "rev-vdW-DF2_prefactor_over_the_top_at_300_°C_per_s": "1.9e+13", "log10_rate_constant_per_s": {"rev-vdW-DF2": [8.9, 9.7, 10.3], "r²SCAN+rVV10": [8.4, 9.3, 9.9], "optB88-vdW": [8.9, 9.7, 10.3], "RPBE": [10.0, 10.6, 11.0], "range": [1.6, 1.3, 1.1], "range_without_RPBE": [0.5, 0.4, 0.4]}}, "backward": {"rev-vdW-DF2_zero_point_change_to_the_top_eV": 0.0, "rev-vdW-DF2_prefactor_over_the_top_at_300_°C_per_s": "3.9e+12", "log10_rate_constant_per_s": {"rev-vdW-DF2": [8.0, 8.8, 9.4], "r²SCAN+rVV10": [7.7, 8.6, 9.2], "optB88-vdW": [8.2, 9.0, 9.5], "RPBE": [8.6, 9.3, 9.8], "range": [0.9, 0.7, 0.6], "range_without_RPBE": [0.5, 0.4, 0.3]}}}, "in_rev-vdW-DF2": {"apart": {"RuF3*": "Ru to 3 Ru; F to 1 Ru (×2)", "RuF2*": "Ru to 3 Ru; F to 1 Ru", "F*": "F to 3 Ru"}, "along_the_path": {"before": {"eV_against_the_top_on_the_structures_mesh": -0.43, "parting_Ru1–F2_Å": 2.09, "bonded": "Ru to 3 Ru; F to 1 Ru (×2)"}, "top": {"eV_against_the_top_on_the_structures_mesh": 0.0, "parting_Ru1–F2_Å": 2.99, "bonded": "Ru to 3 Ru; F to 1 Ru (×2)"}, "after": {"eV_against_the_top_on_the_structures_mesh": -0.31, "parting_Ru1–F2_Å": 3.93, "bonded": "Ru to 3 Ru; F to 3 Ru; F to 1 Ru"}}, "at_the_top": {"bonds_to_the_slab_Å": {"Ru1–Ru(s)": [2.35, 2.35, 2.64], "F2–Ru(s)": [1.96], "F3–Ru(s)": [2.15]}, "own_bonds_Å": {"Ru1–F3": 2.0, "Ru1–F4": 1.87}, "bader_charge_e": -0.94, "bader_charges_e": {"Ru1": 0.8, "F2": -0.6, "F3": -0.59, "F4": -0.54}, "work_function_eV": {"clean": 5.3, "with_it": 6.21}, "d_band_centre_of_the_bonded_atoms_when_clean_eV": -1.46, "largest_move_of_a_slab_atom_Å": 0.14, "wavenumbers_cm-1": "98i 63 71 73 98 150 161 181 261 442 469 612", "structure_Å": "Ru1 0.00 0.00 1.82; F2 0.00 -2.99 1.99; F3 -0.01 1.96 2.23; F4 0.01 -0.54 3.61; Ru(s) 1.48 -0.50 0.05; Ru(s) 0.00 1.98 0.07; Ru(s) -1.48 -0.50 0.05; Ru(s) -0.01 -2.83 0.03"}}, "run_times": ["a search for a fragment's poses with the learned potential PET-MAD (68 atoms): 388 s on 16 vCPUs (AMD EPYC).", "a search for a step's saddles with the learned potential PET-MAD (68 atoms): 606 s on 16 vCPUs (AMD EPYC).", "rev-vdW-DF2 search for a saddle and its ends in our DFT code, with the learned potential PET-MAD choosing the steps, 2 runs (68 atoms): 540 to 2,566 s each on 16 vCPUs (AMD EPYC).", "rev-vdW-DF2 relaxation of a slab in our DFT code (64 atoms): 29 s on 16 vCPUs (AMD EPYC).", "rev-vdW-DF2 single point on a slab in our DFT code, with a search for lower electronic states, 3 runs (64 to 68 atoms): 16 to 354 s each on 16 vCPUs (AMD EPYC).", "r²SCAN+rVV10 single point on a slab in our DFT code, with a search for lower electronic states, 2 runs (64 to 68 atoms): 130 to 148 s each on 16 vCPUs (AMD EPYC).", "optB88-vdW single point on a slab in our DFT code, with a search for lower electronic states, 2 runs (64 to 68 atoms): 32 to 54 s each on 16 vCPUs (AMD EPYC).", "RPBE single point on a slab in our DFT code, with a search for lower electronic states, 2 runs (64 to 68 atoms): 24 to 34 s each on 16 vCPUs (AMD EPYC).", "searches for saddles and their ends with a learned potential, and not DFT (68 atoms): 26 s on one shared H100.", "rev-vdW-DF2 force constants of an adsorbate by finite differences in our DFT code (68 atoms): 494 s on 16 vCPUs (AMD EPYC)."]}